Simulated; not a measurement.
{"formula": "ZnTa2O6", "space_group": "P4_2/mnm", "property": "the electronic and static permittivities, Born charges and optical vibrations at Γ", "method": {"name": "the dielectric response, starting from the crystal as relaxed in PBE+D3", "program": "our DFT code", "run_in": "PBE+D3", "as_run": ["Our DFT code calculated the response to a field and the vibrations at Γ by perturbation theory in PBE+D3, for the relaxed crystal."], "by_quantity": ["birefringence: PBE+D3, of the electrons alone, at long wavelengths; in size", "refractive index: PBE+D3, of the electrons alone, at long wavelengths"], "in_general": "Perturbation theory gives the electronic permittivity and, except in most magnets, the Born charges. Where it can't take the ground state's functional, another stands in. Harmonic vibrations give the ions' part. Against measurements, r²SCAN's electronic permittivity was typically 5% off (HSE06's 2%), at worst 31% high or 66% low, and the top frequency 3%. Across 120 crystals, r²SCAN's static permittivity was typically 4% off below 20, and 21% above. Our DFT code gives the electrons' response and force constants. A repeat uses VASP. Our own scripts take slopes where runs give only forces or Berry phases, impose symmetry and sum rules, find the modes, and apply Gonze and Lee's formulas.", "caveats": ["This is the trirutile form. The usual form is orthorhombic, so a measurement may be of that."]}, "notes": ["Our DFT code calculated the response to a field and the vibrations at Γ by perturbation theory in PBE+D3, for the relaxed crystal."], "values": {"electronic_permittivity": 5.56, "static_permittivity": 42.0, "refractive_index": 2.358, "birefringence": 0.079, "lowest_optical_vibration_at_Γ_in_cm⁻¹": 30, "highest_vibration_at_Γ_without_the_longitudinal_shift_in_cm⁻¹": 867, "highest_vibration_at_Γ_with_the_longitudinal_shift_in_cm⁻¹": 867}, "structure": {"cell": {"a": 4.765, "c": 9.214}, "sites": [["Zn", "2a", 0, 0, 0], ["Ta", "4e", 0, 0, 0.332], ["O", "4f", 0.3109, 0.3109, 0], ["O", "8j", 0.2952, 0.2952, 0.3227]], "relaxed_in": "PBE+D3", "starting_structure": "a calculated one from the Materials Cloud three-dimensional crystals database, as copied in the data set Massive Atomic Diversity"}, "notes_on_the_results": {"notes": ["Electronic permittivity ε∞, with the ions held: 5.44 in the plane of a and b and 5.81 along c, with a mean of 5.56. Well below the gap and above the vibrations, the mean gives a refractive index of 2.358, and the birefringence is 0.079, with the higher index for a field along c.", "Born charges in e, as means over directions: Zn +2.69 (principal values +2.31, +2.85 and +2.90), Ta +7.37 (principal values +6.26, +7.85 and +7.99), O1 −2.71 (principal values −4.09, −2.80 and −1.23), O2 −3.00 (principal values −5.54, −2.13 and −1.33).", "Static permittivity, with the ions free and the cell held: 42.7 in the plane of a and b and 40.4 along c, with a mean of 42.0. Of the 36.4 that the ions add to the mean, 14.6 comes from the vibration at 199 cm⁻¹ (kinetic energy 71% O and 23% Ta), 8.93 from that at 256 cm⁻¹ (71% O and 26% Ta) and 5.15 from that at 150 cm⁻¹ (79% Zn and 13% O). The lowest vibration that adds 0.1 or more is at 89 cm⁻¹ (77% Zn and 21% Ta), and adds 0.84. The polar vibrations' mean frequency, weighted by what each adds and taken over inverse squares, is 197 cm⁻¹.", "Optical vibrations at Γ, without the longitudinal shift, run from 30 to 867 cm⁻¹, and number 51. The lowest one's kinetic energy is 99% Ta, and the highest one's 99% O. With the field that a long polar wave brings, the polar vibrations reach 858 cm⁻¹ at most, so the highest frequency is still the 867 of one that isn't polar."]}, "run_times": {"this_calculation": ["Our DFT code, PBE+D3 DFPT Γ-point phonons, permittivity and Born charges with their ground state (18 atoms, 64 k-points, 64-point k-mesh for the field's response in a reduced basis): 68 s on 16 vCPUs (AMD EPYC)."]}}